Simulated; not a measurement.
{"formula": "NH4CsCl2", "space_group": "I4_1/amd", "property": "electric field gradients and quadrupole couplings", "method": {"name": "r²SCAN", "program": "dft", "known_error": "In our tests on 74 crystals, 83 quadrupole couplings of various elements lay typically 10% from the measured ones, and within 25% four times in five, though small ones can be far off."}, "notes": ["The gradients are for atoms at rest. Vzz is the tensor's principal value of largest size. A coupling is the size of eQVzz/h, for the isotope's tabulated quadrupole moment Q (Stone, IAEA, INDC(NDS)-0833, 2021).", "Our tests had no ²H, and no ¹⁴N in a molecule. Where water or a CH₃, NH₃ or NH₄ group turns, a measured coupling is an average, and can be far smaller.", "The remaining notes are on the crystal's structure and ground state.", "The gap in r²SCAN is typically 20 to 30% too narrow, by our tests."], "values": {"sites": {"Cs": {"Vzz_1e21_V_per_m2": 5.72, "asymmetry": 0.0, "isotope": "133Cs", "quadrupole_coupling_size_MHz": 0.475, "highest_NQR_line_MHz": 0.102}, "N": {"Vzz_1e21_V_per_m2": -0.36, "asymmetry": 0.0, "isotope": "14N", "quadrupole_coupling_size_MHz": 0.177, "highest_NQR_line_MHz": 0.133}, "H": {"Vzz_1e21_V_per_m2": 3.15, "asymmetry": 0.04, "isotope": "2H", "quadrupole_coupling_size_MHz": 0.217, "highest_NQR_line_MHz": 0.165}, "Cl": {"Vzz_1e21_V_per_m2": 2.17, "asymmetry": 0.72, "Vzz_axis": "at right angles to c (towards a neighbouring H)", "isotope": "35Cl", "quadrupole_coupling_size_MHz": 4.29, "highest_NQR_line_MHz": 2.33}}}, "structure": {"origin_choice": 2, "cell": {"a": 6.744, "c": 13.73}, "sites": [["Cs", "4a", 0, 0.75, 0.125], ["N", "4b", 0, 0.25, 0.375], ["H", "16h", 0, 0.1255, 0.4176], ["Cl", "8e", 0, 0.25, 0.141]], "relaxed_in": "r²SCAN", "starting_structure": "a calculated one from the Alexandria database"}, "ground_state": {"method": "r²SCAN", "program": "dft", "energy_above_hull_meV_per_atom": 36, "magnetic_order": "none"}, "notes_on_the_results": {"notes": ["By Löwdin's projections, Cl's p orbital along the axis of Vzz holds 1.88 electrons, and the two across it 1.87 each on average. These counts move charge from anions to cations, so they compare only between sites with like neighbours, and to about 0.03 electron. In our tests an imbalance of under 0.2 electron followed the gradient poorly."]}, "run_times": {"this_property": ["r²SCAN single point with electric field gradients (16 atoms, 147 k-points): 35 s on 4 vCPUs (Intel Xeon).", "r²SCAN single point (16 atoms, 147 k-points): 16 s on 4 vCPUs (Intel Xeon).", "Together these used 3.4 vCPU-minutes."]}}